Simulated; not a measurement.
{"step": "N2H4* + F* → NH2NH* + HF*", "face": "Ir(111)", "about": "Part of a network of reactions for the thermal atomic layer deposition of Ir on itself. The slab was cut from the crystal at rev-vdW-DF2's lattice (a = 3.859 Å), and is 11.1 Å thick, with its lowest 67% of atoms held. In rev-vdW-DF2's tests of this slab with Cl, CO and an adatom, a finer k-mesh than the energies' moved an energy of adsorption by up to 0.02 eV (1.0%), a wider cell (where the site was the same) by 0.05 eV (2.3%), and more held layers by 0.06 eV (2.9%), where the percentages are of those energies' mean size.", "method": "Plane-wave PAW DFT in our DFT code. rev-vdW-DF2 made the structures and vibrations, from starts that learned potentials proposed, and r²SCAN+rVV10, optB88-vdW and RPBE are single points on those structures. optB88-vdW is close kin to rev-vdW-DF2, so their agreement shows little, and RPBE has no dispersion, so it binds large fragments too weakly. A star marks what is adsorbed. Each fragment is alone in its cell on a clean face, where a film that grows is crowded and rough. Energies are electronic, with no zero-point energy unless they say so. The slab is Ir96, with its lowest 64 atoms held, in a cell of 1.03 nm² by 27.5 Å, with a dipole correction. Its k-mesh is 2×2 shifted for structures and 3×3 shifted for energies, which are extrapolated from a Gaussian smearing of 0.2 eV. Each energy had a search for lower electronic states. rev-vdW-DF2's also tested for a magnet, and the other methods have spin only where it found one. Wavenumbers are with the slab held still, so by the reduced mass the stretch of a bond to one of its atoms is too low, by up to about half where that atom is much the lighter. Reactants and products are each at their lowest found, and apart, from runs that aren't among those timed here. Atoms count as bonded within 1.22 times the sum of their covalent radii plus 0.1 Å, and hollows of different stacking aren't told apart.", "search": "The learned potential PET-MAD began 18 scans and 40 guesses with the bonds half made, and refined the lowest, which it also tried at 24 other places. Another learned potential climbed from 32 copies of the lowest tops. DFT tried 3 of the lowest paths, and a lower one may exist. Moves between sites and conformers are taken to be faster than the step. One calculator jumped between all these structures, which is the likely cause of any warning on its trajectory's energy.", "known_errors": ["Against 15 barriers of small molecules on Ru, Rh, Ir and NiAl, derived from measurements (three are those of functionals that match molecular beams, one of them RPBE), the mean absolute error was 0.41 eV (46% of the mean size) in rev-vdW-DF2, 0.50 (55%) in r²SCAN+rVV10, 0.35 (39%) in optB88-vdW and 0.16 (18%) in RPBE. On average rev-vdW-DF2 put the 7 from the gas 0.56 eV (77%) too low, the 5 splittings on the surface 0.29 eV (31%) too low and the 3 recombinations 0.28 eV (22%) too high. In rev-vdW-DF2, 29 differences between them of over 0.2 eV (0.87 on average) were 58% off, and 86% had the right sign. So rev-vdW-DF2 missed our pass mark (0.2 eV and 25%, with differences under 50% off and 85% right in sign). RPBE met it. Trends between faces are barely tested. No measured case had a halogen, a precursor or a large ligand, or was on Mo or a silicide.", "A random 162 steps were searched again on PET-MAD alone, about three times as hard and from another seed. In rev-vdW-DF2 its top was over 0.1 eV lower (about 14% of a typical barrier) in 24, and that much higher in 11. Only 10 of the lower ones were converged saddles that lead to the products, and those were at most 0.5 eV lower.", "As a test of the program alone, VASP made r²SCAN+rVV10 single points on the same structures for 1099 steps of smaller fragments without spin. Its barriers differed from our DFT code's by a mean 0.004 eV (0.6% of their mean size), and by at most 0.03."], "outcome": "The top is a saddle that was converged on DFT's forces, with a negative curvature along its mode. DFT relaxations from its two sides gave the structures before and after it. Those could stop at 0.05 eV/Å, so either may be a shelf and no true minimum.", "top_above_the_reactants_eV": {"rev-vdW-DF2": -0.02, "r²SCAN+rVV10": 0.09, "optB88-vdW": -0.02, "RPBE": -0.2, "range": "0.29 eV, of values near zero (0.11 eV without RPBE)"}, "reaction_energy_eV": {"rev-vdW-DF2": -0.25, "r²SCAN+rVV10": -0.16, "optB88-vdW": -0.2, "RPBE": -0.39, "range": "0.23 eV, 92% of their mean size (0.09 eV without RPBE)", "signs": "agree"}, "rates": {"about": "By transition-state theory, at kT/h over the highest in free energy of the top and the two sides, with no tunnelling, diffusion or count of equivalent paths. Where two fragments meet, a constant is per site, and is to be multiplied by both coverages. The adsorbate's atoms vibrate harmonically on a rigid slab, with imaginary modes and those under 50 cm⁻¹ raised to that, which understates the entropy of what is loosely bound.", "°C": [200, 300, 400], "forward": "In every method its free energy only falls, so it's at the theory's ceiling of kT/h, about 1e13 per s.", "backward": {"rev-vdW-DF2_zero_point_change_to_the_top_eV": -0.01, "rev-vdW-DF2_prefactor_over_the_top_at_300_°C_per_s": "3.8e+12", "log10_rate_constant_per_s": {"rev-vdW-DF2": [8.5, 9.1, 9.6], "r²SCAN+rVV10": [9.4, 9.8, 10.2], "optB88-vdW": [9.0, 9.6, 9.9], "RPBE": [7.0, 7.9, 8.5], "range": [2.4, 1.9, 1.7], "range_without_RPBE": [0.9, 0.7, 0.6]}}}, "in_rev-vdW-DF2": {"apart": {"N2H4*": "N to 1 Ir (×2)", "F*": "F to 1 Ir", "HF*": "no bond to the slab", "NH2NH*": "N to 2 Ir; N to 1 Ir"}, "along_the_path": {"before": {"eV_against_the_top_on_the_structures_mesh": -0.65, "parting_N4–H5_Å": 1.04, "forming_H5–F7_Å": 1.82, "bonded": "N to 1 Ir (×2); F to 1 Ir"}, "top": {"eV_against_the_top_on_the_structures_mesh": 0.0, "parting_N4–H5_Å": 2.5, "forming_H5–F7_Å": 0.95, "bonded": "N to 1 Ir (×2)"}, "after": {"eV_against_the_top_on_the_structures_mesh": -0.12, "parting_N4–H5_Å": 3.84, "forming_H5–F7_Å": 0.96, "bonded": "N to 1 Ir (×2)"}}, "at_the_top": {"bonds_to_the_slab_Å": {"N1–Ir(s)": [2.13], "N4–Ir(s)": [2.03]}, "own_bonds_Å": {"N1–H2": 1.03, "N1–H3": 1.03, "N1–N4": 1.45, "N4–H6": 1.03, "H5–F7": 0.95}, "bader_charge_e": -0.11, "bader_charges_e": {"N1": -0.66, "H2": 0.4, "H3": 0.43, "N4": -0.6, "H5": 0.69, "H6": 0.36, "F7": -0.72}, "work_function_eV": {"clean": 5.75, "with_it": 5.17}, "d_band_centre_of_the_bonded_atoms_when_clean_eV": -2.13, "largest_move_of_a_slab_atom_Å": 0.12, "wavenumbers_cm-1": "286i 46 67 89 187 206 244 416 452 489 649 687 854 1127 1168 1366 1552 3264 3318 3364 3662", "structure_Å": "N1 0.00 0.00 2.10; H2 0.88 -0.01 2.64; H3 -0.69 -0.62 2.55; N4 -0.59 1.33 2.05; H5 -2.81 0.34 2.65; H6 0.10 1.98 2.45; F7 -2.65 -0.36 3.27; Ir(s) 0.32 -0.60 0.08; Ir(s) -1.02 1.78 0.11"}}, "notes": ["In RPBE the top lies below the reactants or the products, so the barrier is only the rise to the higher of those."], "notes_on_the_results": {"doubts": ["The minimum just before the top, with the reactants side by side, lies 0.68 eV below them apart, so the barrier from there is that much higher."]}, "run_times": ["a search for a fragment's poses with the learned potential PET-MAD (102 atoms): 273 s on 16 vCPUs (AMD EPYC).", "a search for a step's saddles with the learned potential PET-MAD (103 atoms): 2,792 s on 16 vCPUs (AMD EPYC).", "rev-vdW-DF2 search for a saddle and its ends in our DFT code, with the learned potential PET-MAD choosing the steps (103 atoms): 1,780 s on 16 vCPUs (AMD EPYC).", "rev-vdW-DF2 relaxation of a slab in our DFT code (96 atoms): 58 s on 16 vCPUs (AMD EPYC).", "rev-vdW-DF2 single point on a slab in our DFT code, with a search for lower electronic states, 3 runs (96 to 103 atoms): 30 to 731 s each on 16 vCPUs (AMD EPYC).", "r²SCAN+rVV10 single point on a slab in our DFT code, with a search for lower electronic states, 2 runs (96 to 103 atoms): 206 to 324 s each on 16 vCPUs (AMD EPYC).", "optB88-vdW single point on a slab in our DFT code, with a search for lower electronic states, 2 runs (96 to 103 atoms): 52 to 130 s each on 16 vCPUs (AMD EPYC).", "RPBE single point on a slab in our DFT code, with a search for lower electronic states, 2 runs (96 to 103 atoms): 39 to 80 s each on 16 vCPUs (AMD EPYC).", "searches for saddles and their ends with a learned potential, and not DFT (103 atoms): 32 s on one shared H100.", "rev-vdW-DF2 force constants of an adsorbate by finite differences in our DFT code, 2 runs (103 atoms): 556 to 793 s each on 16 vCPUs (AMD EPYC)."]}